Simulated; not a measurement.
{"formula": "GdAgGe", "space_group": "P-62m", "property": "sound speeds, the Debye temperature, and rough estimates of the thermal conductivity", "method": {"name": "Christoffel's equation for sound, starting from the crystal as relaxed in RPBE", "program": "dft", "run_in": "RPBE", "by_quantity": ["Debye temperature, longitudinal speed of sound, transverse speed of sound: RPBE, from the elastic constants"], "in_general": "The elastic constants, from strained cells in the ground state's own method, give the speeds and the Debye temperature. Cahill's model gives the conductivity of a glass, and Slack's formula a rough one for the crystal, with no scattering calculated and the anharmonicity guessed from Poisson's ratio. In our test on 51 measured crystals, with r²SCAN's elastic constants, Slack's was typically off by a factor of 2.6, either way. The ground state's own program gives the stresses. Our own scripts fit the elastic constants to them, and apply the published formulas."}, "structure": {"cell": {"a": 7.32, "c": 4.306}, "sites": [["Gd", "3f", 0.4151, 0, 0], ["Ag", "3g", 0.7494, 0, 0.5], ["Ge", "1a", 0, 0, 0], ["Ge", "2d", "1/3", "2/3", 0.5]], "relaxed_in": "RPBE", "starting_structure": "a measured one from the Crystallography Open Database"}, "values": {"longitudinal_sound_speed_of_a_polycrystal_in_km/s": 3.91, "shear_sound_speed_of_a_polycrystal_in_km/s": 2.28, "Debye_mean_of_the_sound_speeds_in_km/s": 2.52, "highest_sound_speed_in_any_direction_in_km/s": 4.05, "lowest_sound_speed_in_any_direction_in_km/s": 2.07, "acoustic_impedance_of_a_polycrystal_in_MRayl": 32.9, "Debye_temperature_from_the_elastic_constants_in_K": 267, "least_lattice_thermal_conductivity_at_300_K_by_Cahill's_model_in_W/(m_K)": 0.57, "lattice_thermal_conductivity_at_300_K_by_Slack's_formula_in_W/(m_K)": null}, "notes_on_the_results": {"notes": ["Sound, from the elastic constants by the DFT code's RPBE: in a polycrystal 3.91 km/s lengthwise and 2.28 in shear, from a bulk modulus of 70.4 GPa, a shear modulus of 43.8 GPa and a density of 8.42 g/cm³. Its acoustic impedance is 32.9 MRayl.", "The three waves' speeds in km/s are 3.77, 2.50 and 2.21 along a; 3.83, 2.50 and 2.50 along c. Over all directions they range from 2.07 to 4.05.", "Debye temperature: 267 K, from a mean speed of 2.52 km/s, which is over the single crystal's directions and weights the slowest waves most.", "Cahill's model gives 0.57 W/(m K) at 300 K for the conductivity that its lattice would have as a glass, which is roughly the least that it could have.", "In RPBE it is a metal, whose electrons carry and scatter heat, so Slack's estimate is left out."]}, "run_times": {"this_calculation": ["RPBE relaxation in a fixed cell for the elastic constants, 9 runs (18 atoms, 308 k-points, spin-polarised): from 6.2 min (3 steps) to 48 min (6 steps) on 16 vCPUs, summing to 3.3 h."]}}